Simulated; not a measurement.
{"formula": "GaNb(PO4)2(SO4)", "space_group": "Cc", "property": "electronic permittivity and Born charges", "method": {"name": "HSE06 perturbation theory, with the ions held, on the structure from r²SCAN", "program": "dft", "known_error": "In our tests of HSE06 on 19 crystals without moments, the electronic permittivity was typically 2% from the measured one, and at worst 35% too low."}, "notes": ["The indices and the reflectance, at normal incidence, hold well below the gap and above the vibrations, and the polarisability is by Clausius and Mossotti's relation. A single permittivity is a mean over directions, and the single index and the reflectance follow from the mean electronic permittivity. The principal indices are listed lowest first, and the birefringence is their spread.", "Tensors have x along a and y in the plane of a and b, and a Born tensor is that of the atom at its site's listed position, with a row for each direction of the field. An element's sites are numbered in the structure's order.", "The remaining notes are on the crystal's structure and ground state.", "In a wide-gap oxide of Ti, V, Nb, Ta, Mo or W, the gap in r²SCAN is typically 0 to 15% below the measured edge of absorption, by our tests."], "caution": "Some of these results are doubtful; see the notes after them.", "values": {"electronic_permittivity": 2.9, "refractive_index": 1.7, "principal_refractive_indices": [1.68, 1.706, 1.723], "birefringence": 0.044, "reflectance_below_the_gap": 0.068, "electronic_polarisability_Å3_per_formula_unit": 21.3, "electronic_permittivity_tensor": [[2.95, 0, 0.05], [0, 2.91, 0], [0.05, 0, 2.84]], "born_charges_e": [{"site": "Ga", "mean": 3.77, "tensor": [[3.85, 0.3, 0.19], [-0.32, 3.84, 0.01], [-0.16, -0.08, 3.64]]}, {"site": "Nb", "mean": 6.83, "tensor": [[6.94, 0.25, 0.51], [-0.02, 6.74, -0.2], [-0.19, 0.12, 6.8]]}, {"site": "P1", "mean": 4.36, "tensor": [[4.13, -0.63, -0.75], [-0.31, 4.66, 0.82], [-0.83, 0.87, 4.28]]}, {"site": "P2", "mean": 4.39, "tensor": [[5.18, -0.1, 0.73], [-0.12, 3.9, -0.15], [1.58, 0.57, 4.09]]}, {"site": "S", "mean": 4.35, "tensor": [[4.13, -0.34, -0.63], [-0.41, 4.89, 0.74], [0.18, 1.37, 4.02]]}, {"site": "O1", "mean": -1.81, "tensor": [[-2.17, -0.84, 0.64], [-0.79, -1.84, 0.31], [0.72, 0.35, -1.41]]}, {"site": "O2", "mean": -1.69, "tensor": [[-1.19, -0.28, -0.12], [-0.11, -1.91, -0.64], [-0.01, -0.59, -1.99]]}, {"site": "O3", "mean": -2.32, "tensor": [[-2.51, -1.06, -1.86], [-0.86, -1.59, -1.01], [-1.61, -0.99, -2.86]]}, {"site": "O4", "mean": -1.55, "tensor": [[-1.58, 0.45, -0.7], [0.55, -1.32, 0.45], [-0.69, 0.26, -1.76]]}, {"site": "O5", "mean": -2.22, "tensor": [[-1.03, -0.33, 0.32], [0.04, -2.79, 1.91], [0.02, 1.75, -2.83]]}, {"site": "O6", "mean": -2.4, "tensor": [[-3.23, 1.63, 1.15], [1.83, -2.26, -0.89], [1.68, -1.15, -1.71]]}, {"site": "O7", "mean": -1.95, "tensor": [[-2.02, 0.65, 1.32], [0.88, -1.42, -1.01], [1.12, -0.74, -2.39]]}, {"site": "O8", "mean": -2.24, "tensor": [[-0.94, -0.52, 0.22], [-0.43, -4.21, 1.35], [0.17, 1.7, -1.56]]}, {"site": "O9", "mean": -1.62, "tensor": [[-2.41, -0.61, -0.3], [-0.68, -1.31, -0.28], [-0.59, -0.45, -1.15]]}, {"site": "O10", "mean": -2.36, "tensor": [[-3.96, -1.23, -1.35], [-0.87, -1.35, -0.34], [-1.7, -0.71, -1.78]]}, {"site": "O11", "mean": -1.82, "tensor": [[-1.29, -0.22, -0.01], [-0.29, -2.8, 0.6], [-0.08, 0.78, -1.38]]}, {"site": "O12", "mean": -1.71, "tensor": [[-1.89, 0.36, 0.64], [0.17, -1.24, -0.23], [0.39, -0.38, -2.01]]}]}, "structure": {"cell": {"a": 14.793, "b": 8.553, "c": 8.835, "beta": 124.46}, "sites": [["Ga", "4a", -0.0067, 0.2482, -0.0013], ["Nb", "4a", 0.2157, 0.2589, 0.644], ["P", "4a", 0.0944, 0.4709, 0.8119], ["P", "4a", 0.4637, 0.4081, 0.8041], ["S", "4a", 0.2527, 0.1081, 0.3243], ["O", "4a", 0.0393, 0.3662, 0.8701], ["O", "4a", 0.0178, 0.4278, 0.1504], ["O", "4a", 0.0705, 0.1703, 0.4668], ["O", "4a", 0.1493, 0.1725, 0.1762], ["O", "4a", 0.1833, 0.427, 0.4768], ["O", "4a", 0.1658, 0.3689, 0.7686], ["O", "4a", 0.2692, 0.1291, 0.5046], ["O", "4a", 0.2532, 0.0656, 0.8017], ["O", "4a", 0.3413, 0.1763, 0.32], ["O", "4a", 0.3668, 0.3268, 0.7998], ["O", "4a", 0.4642, 0.4202, 0.3368], ["O", "4a", 0.4488, 0.3765, 0.6237]], "relaxed_in": "r²SCAN", "starting_structure": "a calculated one from the Materials Project"}, "ground_state": {"method": "r²SCAN", "program": "dft", "energy_above_hull_meV_per_atom": 23, "magnetic_order": "none"}, "notes_on_the_results": {"notes": ["The structure's stability wasn't tested in HSE06. In r²SCAN a vibration at Γ is imaginary, at 33i cm⁻¹."]}, "run_times": {"this_property": ["HSE06 single point (34 atoms, 9 k-points): 51 s on 16 vCPUs (Intel Xeon).", "HSE06 DFPT permittivity and Born charges with their ground state (34 atoms, 9 k-points, further k-points of its own for the field's response): 3.2 min on 16 vCPUs (Intel Xeon).", "Together these used 65 vCPU-minutes."]}}